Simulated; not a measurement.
{"property": "capture of carriers at a defect's level", "host": "α-Al₂O₃", "formula": "Al2O3", "space_group": "R-3c", "defect": "As on a site of O", "symbol": "As_O", "level": "(+2/+1)", "series": ["Capture at the levels of As_O in α-Al₂O₃", "Capture at the (+2/+1) level of As_O in α-Al₂O₃, alone and with a neighbouring defect", "Capture at the (+2/+1) level of defects on a site of O in α-Al₂O₃", "Capture at the (+2/+1) level of As on an anion's site, in several hosts"], "method": "Every value is calculated by DFT, and not measured, in our plane-wave PAW DFT code. Each is under its method's name: the screened hybrid HSE06; DD-r²SCAN, which is r²SCAN with a share of 1/ε∞ = 0.322 of unscreened exact exchange; the middle-range hybrid HISS; or plain r²SCAN, whose gap is too narrow. The cell has 190 sites, on r²SCAN's lattice, with one mean-value k-point and smooth cutoffs centred on 510 eV (HSE06 and HISS) and 540 eV (DD-r²SCAN and r²SCAN). Each charge's start came from a search of many sites, shapes and spins in r²SCAN and HSE06. HSE06 relaxed those starts. To find two states that a downhill path joins, one charge's structure is then given the other charge and relaxed. Each method relaxed both states at those spins, and followed each along the line through the minima, with closed shells kept unpolarised. Lower electronic states were searched for at both minima's structures, and not at the other points. The points take a looser SCF tolerance than the default, which moved a test's energy by under 0.2 meV. Where the carrier leaves its orbital on the defect, the difference of the two curves is extended as a straight line. Levels have Kumagai and Oba's correction (Phys. Rev. B 89, 195205), and count from that method's own band edges. The ions beyond the cell are added, as a second vibration that a point charge displaces, to the relaxation energies, Huang–Rhys factors, light, barriers and cross-sections. Cross-sections follow Alkauskas, Yan and Van de Walle (Phys. Rev. B 90, 075202), on each method's anharmonic curves. All take HSE06's electron–phonon coupling with the bands within 26 meV of the edge, uncorrected for the cell's charge, and a point charge's Sommerfeld factor at HSE06's harmonic mean mass. That analysis is by our own code. There is no spin–orbit coupling, dispersion term, vibrational entropy or narrowing of the gap by vibrations.", "lab_check": {"result": "This kind missed most of the marks that were set before it was compared with measurements. Only its levels passed. The figures are HSE06's, mostly for Si, Ge and GaN, and no gate oxide or silicon nitride was checked.", "levels": "Passed in HSE06 and DD-r²SCAN, and missed in the other two. 55 of 57 were found, and missed by 0.13 eV on average (10% of the gap), and by up to 0.67. DD-r²SCAN's missed by 0.13, HISS's by 0.18 and r²SCAN's by 0.28. Differences within a host missed by 0.14 eV, which is 90% of their mean size, though those over 0.2 eV had the right sign in 93% of pairs. The only three in oxides (Ga₂O₃ and ZnO) were all about 0.4 eV too shallow (34 to 71% of their depth). HSE06's gaps of GaN and AlN are 8% too narrow, and the other hybrids' 5 to 16% too wide. Oxides' gaps may be further off.", "relaxation_energies": "Missed. 20 were too large by 0.17 eV on average (53% of the measured mean), as an offset and not a factor, and the other hybrids' were larger still. In GaN about 0.07 eV of that comes from how the measured ones are defined. Changes within a host were good to 28%, and those over 0.1 eV had the right sign in 96% of pairs. Ten phonon energies were 37% too low, largely as they leave out the ions beyond the cell.", "light": "Missed. All 16 energies were too low, by 0.45 eV on average (17%; DD-r²SCAN's missed by 12% and HISS's by 11%) and by up to 1.3 in ZnO, though changes over 0.2 eV within a host all had the right sign. Ten widths in GaN were within 11% on average, but their order was unreliable.", "cross_sections": "Missed badly. 30 of 44 got a value. The 16 that release under three times their relaxation energy were off by a median factor of 10, and by up to 10⁵. The other 14 were off by a median factor of about 6,000, and by up to 10¹⁰ or more, nearly all too low, as were all 7 at attractive centres.", "barriers": "Missed. The cross-sections' own had a value for only 11, which missed by 0.02 eV on average, or as much as their size. Of the 16 classical barriers on the curves, 8 were under 0.1 eV, and the rest were 0.12 to 2.3 eV. So a high barrier or a small cross-section here doesn't show that the real capture is slow."}, "known_error": "A random sample, of 69 levels of 25 defects, was repeated in HSE06 in a cell about twice as large, at one k-point. In gaps over 2 eV the levels moved by 0.3% of the gap on average, the relaxation energies by 1.5% of their mean and the barriers by 5% of theirs. In narrower gaps those were 1.3%, 7% and 27%, the last mostly in a few cases. Cross-sections typically moved under twofold, but at worst by over 10⁵ (in Ge). By the later, fuller set of those repeats, about one in nine distances between the minima, and one in seven Huang–Rhys factors, moved by 10% or more. Searching 26 crossings in all coordinates changed their barriers by about 20% of their mean, and lowered 5 by over 0.1 eV. In a small cell, VASP's HSE06 repeated 172 sums of the two relaxation energies to 0.3% of their mean in the wider gaps, and to 0.5% in the narrower. In one more it ended in another electronic state, and was 55% higher. A barrier that rests on an extended curve is rough. Searching 47 defects again, with three times the random moves, found a state that was over 0.1 eV lower at 5 of their 154 stable charges (3%), all in oxides.", "definitions": "Q is the mass-weighted distance along the straight line from the higher charge's minimum (x = 0) to the lower's (x = 1). A charge's relaxation energy is its energy at the other's structure above its own minimum. Its phonon energy is from the cell's curvature along Q about that minimum, and its Huang–Rhys factor counts the phonons in its relaxation. A barrier on the curves is the least classical energy at which the two states meet, with the carrier at its band's edge. Tunnelling or a crossing off the line can make a real activation energy far lower, and a repulsive centre's field adds to it. Marcus's is (released − λ)²/4λ, for the mean relaxation energy λ, where the two are within twofold. A capture is inverted if it releases more than the final charge's relaxation energy. Light's energies are vertical ones, between the level and that band's edge. They're given where they lie in the gap and both charges keep the carrier on the defect, and don't show that it glows. A width is at half height, for a Gaussian. It takes one vibration along the line for all those in the cell, and so is narrower than they would give wherever soft and stiff ones both take part. A cross-section is for direct capture by many phonons alone, into one final structure, and is the coefficient over √(3kT/m), with the density-of-states mass. It leaves out capture through excited or hydrogen-like states, other vibrations, Auger capture and light, so a real one can be far larger. The carrier is taken to be in its band, though many oxides trap holes by themselves. A host's atom between the sites, with an empty site beside it, has sometimes just swung aside by about 1 Å, with its bonds whole. A small v is a vacancy.", "band_gap_eV": {"HSE06": 8.11, "DD-r²SCAN": 10.15, "HISS": 9.45, "r²SCAN": 7.15}, "level_above_valence_band_eV": {"HSE06": 3.02, "DD-r²SCAN": 4.07, "HISS": 3.6, "r²SCAN": 2.29}, "distance_between_the_minima_u½Å": {"HSE06": 2.32, "DD-r²SCAN": 2.34, "HISS": 2.35, "r²SCAN": 2.33}, "longest_move_of_an_atom_Å": {"HSE06": 0.18, "DD-r²SCAN": 0.18, "HISS": 0.19, "r²SCAN": 0.19}, "part_of_each_relaxation_energy_from_ions_beyond_the_cell_eV": 0.39, "states": [{"charge": 2, "net_spin_μB": 1, "structure_in_HSE06": "One As lies 0.81 Å from a 4-fold site of O, with 2 O at 1.87 to 2.42 Å and 3 Al at 2.24 to 2.40 Å. A 6-fold site of Al is empty, 1.13 Å from the Al and 1.24 Å from the As. Those two atoms are 2.24 Å apart.", "relaxation_energy_eV": {"HSE06": 1.35, "DD-r²SCAN": 1.44, "HISS": 1.45, "r²SCAN": 1.29}, "phonon_energy_meV": {"HSE06": 40, "DD-r²SCAN": 42, "HISS": 42, "r²SCAN": 39}, "Huang_Rhys_factor": {"HSE06": 27.0, "DD-r²SCAN": 29.0, "HISS": 29.0, "r²SCAN": 26.0}}, {"charge": 1, "net_spin_μB": 0, "structure_in_HSE06": "One As lies 0.65 Å from a 4-fold site of O, with 1 O at 1.95 Å and 3 Al at 2.21 to 2.28 Å. Of the host's other atoms, these have drawn together: Al–Al from 3.22 to 2.61 Å, O–Al from 3.22 to 2.20 Å and Al–Al from 3.50 to 2.84 Å. Of the host's other atoms, these have drawn apart: Al–O from 1.97 to 2.95 Å and Al–O from 1.97 to 2.63 Å.", "relaxation_energy_eV": {"HSE06": 1.46, "DD-r²SCAN": 1.55, "HISS": 1.56, "r²SCAN": 1.42}, "phonon_energy_meV": {"HSE06": 40, "DD-r²SCAN": 41, "HISS": 41, "r²SCAN": 39}, "Huang_Rhys_factor": {"HSE06": 30.0, "DD-r²SCAN": 32.0, "HISS": 32.0, "r²SCAN": 30.0}}], "electron_capture": {"reaction": "As_O(+2) + e⁻ → As_O(+1)", "centre": "attractive", "energy_released_eV": {"HSE06": 5.09, "DD-r²SCAN": 6.08, "HISS": 5.85, "r²SCAN": 4.86}, "barrier_on_the_curves_eV": {"DD-r²SCAN": "over 2.5", "HISS": "over 2.5"}, "Marcus's_barrier_eV": {"HSE06": 2.42, "DD-r²SCAN": "over 2.5", "HISS": "over 2.5", "r²SCAN": 2.28}, "emitted_light_eV": {"HSE06": 3.63, "DD-r²SCAN": 4.53, "HISS": 4.29, "r²SCAN": 3.45}, "its_width_at_0_K_eV": {"HSE06": 0.7, "DD-r²SCAN": 0.72, "HISS": 0.72, "r²SCAN": 0.69}, "absorbed_light_that_frees_the_carrier_eV": {"HSE06": 6.44, "DD-r²SCAN": 7.52, "HISS": 7.3, "r²SCAN": 6.15}, "doubts_on_the_cross_section": "In HSE06 the capture releases over three times its relaxation energy, where one vibration gives far too little, and other routes usually take over. An attractive centre often captures much faster through its hydrogen-like states.", "direct_multiphonon_cross_section_at_300_K_cm²": {"HSE06": "under 1e-24", "DD-r²SCAN": "under 1e-24", "HISS": "under 1e-24", "r²SCAN": "under 1e-24"}, "in_HSE06": {"coupling_eV_per_u½Å": 0.0063, "coupling_taken_at": "As_O(+1)", "Sommerfeld_factor_at_300_K": 20.0}}, "hole_capture": {"reaction": "As_O(+1) + h⁺ → As_O(+2)", "centre": "repulsive", "energy_released_eV": {"HSE06": 3.02, "DD-r²SCAN": 4.07, "HISS": 3.6, "r²SCAN": 2.29}, "barrier_rests_on_an_extended_curve_in": "DD-r²SCAN", "Marcus's_barrier_eV": {"HSE06": 0.46, "DD-r²SCAN": 1.11, "HISS": 0.73, "r²SCAN": 0.16}, "emitted_light_eV": {"HSE06": 1.67, "DD-r²SCAN": 2.63, "HISS": 2.15, "r²SCAN": 1.0}, "its_width_at_0_K_eV": {"HSE06": 0.64, "DD-r²SCAN": 0.66, "HISS": 0.66, "r²SCAN": 0.63}, "absorbed_light_that_frees_the_carrier_eV": {"HSE06": 4.48, "DD-r²SCAN": 5.62, "HISS": 5.15, "r²SCAN": 3.7}, "direct_multiphonon_cross_section_at_300_K_cm²": {"HSE06": 1.8e-23, "DD-r²SCAN": "under 1e-24", "HISS": "under 1e-24", "r²SCAN": 1.5e-20}, "in_HSE06": {"coupling_eV_per_u½Å": 0.0089, "coupling_taken_at": "As_O(+2)", "Sommerfeld_factor_at_300_K": 0.0013, "coefficient_at_300_K_cm³_per_s": 1.5e-16, "cross_section_cm²": {"150 K": "under 1e-24", "450 K": 1.7e-22}, "its_activation_energy_near_300_K_eV": 0.13}}, "agreement_between_methods": {"the_level_lies": {"in the gap's lower half": "HSE06, DD-r²SCAN, HISS and r²SCAN"}, "the_lower_barrier_on_the_curves_is": {"the hole's": "HSE06, DD-r²SCAN, HISS and r²SCAN"}, "the_electron's_capture_is": {"inverted": "HSE06, DD-r²SCAN, HISS and r²SCAN"}, "the_hole's_capture_is": {"inverted": "HSE06, DD-r²SCAN, HISS and r²SCAN"}, "range_of_λ_among_the_hybrids_as_percent_of_its_mean": 7}, "atoms_in_HSE06": {"orbital_that_takes_the_carrier": "By Löwdin's projections at x = 0.5 and one k-point, which can make like atoms differ, it has 52% on As1 (mostly p), 12% on O6 (mostly p), 6% on O7 (mostly p), 6% on Al3 (mostly p) and 5% on Al2 (mostly p), and 1% on the half of the atoms that is furthest from the defect.", "bonds_and_near_distances_that_change_most_Å_from_+2_to_+1": ["O5–Al1 1.992 → 2.205", "Al4–As1 2.887 → 2.729", "Al3–As1 2.395 → 2.263", "Al2–O8 2.000 → 2.132", "Al2–As1 2.380 → 2.277", "O4–As1 1.874 → 1.955"], "columns": "atom | place at x = 0, in Å from the defect's middle | move to x = 1, in Å | moments at x = 0 and 1, in μB | Bader charges likewise", "nearest_atoms": ["As1 | 0.46 1.05 -0.07 | 0.09 0.13 -0.10 | 0.46 0.00 | -0.27 -0.90", "Al1 | -0.54 -0.95 -0.16 | 0.10 0.15 0.04 | 0.01 0.00 | 2.53 2.51", "O1 | -1.91 -0.05 -0.69 | 0.01 0.00 0.01 | 0.01 0.00 | -1.74 -1.75", "O4 | -0.60 1.31 1.46 | 0.02 0.01 -0.03 | 0.01 0.00 | -1.51 -1.53", "O6 | 1.67 -0.05 1.72 | 0.03 -0.09 0.08 | 0.13 0.00 | -1.62 -1.70", "Al2 | 2.63 1.28 0.88 | -0.07 -0.10 0.01 | 0.07 0.00 | 2.56 2.55", "Al3 | -0.03 2.84 -1.58 | -0.06 0.00 0.01 | 0.07 0.00 | 2.54 2.54", "Al4 | 2.58 1.31 -2.00 | 0.00 0.02 0.03 | 0.01 0.00 | 2.57 2.57"]}, "curves_in_HSE06": {"columns": "x | Q in u½Å | the cell's energy in eV above its own minimum, of As_O(+2) | of As_O(+1). Brackets mark a point that the curve leaves out, as one charge's electrons are changing their state there or before it, and a dash one that wasn't obtained.", "points": ["-1.47 | -3.42 | 2.620 | 6.944", "-1.11 | -2.57 | 1.416 | 4.952", "-0.74 | -1.72 | 0.613 | 3.334", "-0.37 | -0.87 | 0.150 | 2.041", "0.00 | 0.00 | 0.000 | 1.067", "0.25 | 0.58 | 0.064 | 0.594", "0.50 | 1.16 | 0.250 | 0.262", "0.75 | 1.74 | 0.549 | 0.065", "1.00 | 2.32 | 0.952 | 0.000", "1.37 | 3.17 | 1.709 | 0.136", "1.77 | 4.11 | 2.719 | 0.595", "2.19 | 5.08 | (3.913) | 1.395", "2.63 | 6.11 | – | 2.594"]}, "host_crystal": {"primitive_cell_Å": ["-4.7596 0.0000 0.0000", "2.3798 -4.1219 0.0000", "-2.3798 1.3740 4.3321"], "supercell_matrix": [[-2, -3, -1], [0, 2, -1], [3, 0, -1]], "nearest_image_Å": 12.7, "means_over_directions_in_r²SCAN": {"optical_permittivity": 3.1, "static_permittivity": 10.1, "mean_longitudinal_optical_phonon_meV": 108}, "masses_of_one_band_and_valley_in_HSE06": {"electron": {"density_of_states": 0.38, "harmonic_mean": 0.38}, "hole": {"density_of_states": 2.1, "harmonic_mean": 0.9}}}, "notes_on_the_results": {"notes_with_values_in_HSE06_unless_they_name_another_method": ["As_O(+2) is never the lowest charge (a negative U), by at least 0.44 eV: +3 and +1 are equal at 3.46 eV from the valence band's edge."]}, "run_times": ["HSE06 relaxation and search for lower electronic states in our DFT code, 3 runs (190 atoms): 23 to 26 s each on one H100.", "HSE06 in our DFT code: both charges' relaxations, the points of both curves, and the searches for lower electronic states (190 atoms): 141 s on one H100.", "HSE06 relaxation of the perfect supercell, and band edges in the primitive cell, in our DFT code (190 atoms): 22 s on one H200.", "HSE06 electron–phonon couplings with the band edges in our DFT code (190 atoms): 107 s on one H100.", "DD-r²SCAN in our DFT code: both charges' relaxations, the points of both curves, and the searches for lower electronic states (190 atoms): 192 s on one H100.", "DD-r²SCAN relaxation of the perfect supercell, and band edges in the primitive cell, in our DFT code (190 atoms): 14 s on one H200.", "HISS in our DFT code: both charges' relaxations, the points of both curves, and the searches for lower electronic states (190 atoms): 181 s on one H100.", "HISS relaxation of the perfect supercell, and band edges in the primitive cell, in our DFT code (190 atoms): 28 s on one H200.", "r²SCAN in our DFT code: both charges' relaxations, the points of both curves, and the searches for lower electronic states (190 atoms): 658 s on 32 vCPUs (Intel Xeon 6975P-C).", "r²SCAN relaxation of the perfect supercell, and band edges in the primitive cell, in our DFT code (190 atoms): 12 s on 32 vCPUs (AMD EPYC)."]}